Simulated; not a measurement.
{"formula": "Sm2AlGe6", "space_group": "C2/m", "property": "orbital make-up of the electronic states", "method": {"name": "r²SCAN, with Löwdin's projections of the states", "program": "our DFT code", "known_error": "In our tests on 61 crystals, our DFT code and VASP agreed within 0.05 eV on a centre and 1 point on a share nine times in ten, but another choice of orbitals often changes a share by 10 to 60% of itself, and typically moves a centre by 0.1 eV, or by 0.3 for an early metal's d and 0.7 for a metal's p."}, "notes": ["Our DFT code projects the states on free atoms' orbitals, made orthogonal by Löwdin's method, and our own script averages over energy, so counts and shares are approximate.", "A shell's centre is the mean energy of the middle 80% of its filled states, over all its element's atoms, and its marks are the means around their 10% and 90% points. Its count includes its share of the bonds, so a formally empty shell has one too.", "Energies are from the Fermi level, and states are counted down to −17 eV. A shell may have gaps between its marks, so its centre is a mean and needn't be a level. Weight in a distant band can pull a mark far out, and the centre too.", "Densities of states are of both spins, and are converged to about 5%, except beside narrow peaks and in dips. Those at the Fermi level are averaged over about 0.1 eV, so beside a steep edge they take in its tail.", "The rest of the states lies in shells that aren't named, such as most elements' outer s, or in no orbital, as between the atoms. Most metals' empty p shells aren't projected on, so their neighbours' counts and shares take in part of that weight.", "The d shell of Sm is wide enough to take in part of the neighbours' states, so its weight in the filled states and at the Fermi level can be too high.", "The remaining notes are on the crystal's structure and ground state.", "Sm is calculated as trivalent, with its 4f electrons held in the core, so their moment and levels are left out. Its PAW file is pslibrary's, regenerated with an added f projector that was set by agreement with VASP."], "values": {"filled_shells": {"Sm 5d": {"electrons_per_atom": 2.3, "centre_eV": -2.95, "lower_mark_eV": -8.5, "upper_mark_eV": -0.6}, "Al 3p": {"electrons_per_atom": 2.0, "centre_eV": -5.19, "lower_mark_eV": -10.7, "upper_mark_eV": -1.8}, "Ge 4s": {"electrons_per_atom": 1.3, "centre_eV": -8.99, "lower_mark_eV": -11.8, "upper_mark_eV": -4.1}, "Ge 4p": {"electrons_per_atom": 2.7, "centre_eV": -3.6, "lower_mark_eV": -8.5, "upper_mark_eV": -1.3}}, "states_at_the_fermi_level_per_eV_per_atom": 0.24, "mean_states_per_eV_per_atom_in_ranges_from_the_fermi_level": {"−1.5 to 0 eV": 0.26, "−0.3 to 0 eV": 0.28, "0 to 0.3 eV": 0.22, "0 to 1.5 eV": 0.42}, "shares_at_the_fermi_level_percent": {"Ge 4p": 42, "Sm 5d": 37, "Ge 4s": 12, "Al 3p": 3, "the rest": 6}, "states_at_the_fermi_level_per_eV_per_atom_of_its_element": {"Sm 5d": 0.4, "Al 3p": 0.065, "Ge 4s": 0.043, "Ge 4p": 0.15}}, "structure": {"cell": {"a": 8.316, "b": 8.644, "c": 10.609, "beta": 101.88}, "sites": [["Sm", "8j", 0.0885, 0.2472, 0.3372], ["Al", "4i", 0.1981, 0, 0.8027], ["Ge", "4i", 0.0707, 0, 0.1151], ["Ge", "4i", 0.1462, 0, 0.5611], ["Ge", "4i", 0.3642, 0, 0.4154], ["Ge", "4i", 0.4908, 0, 0.1157], ["Ge", "8j", 0.2184, 0.2874, 0.8845]], "relaxed_in": "r²SCAN", "starting_structure": "a calculated one from the Materials Project"}, "ground_state": {"method": "r²SCAN", "program": "our DFT code", "energy_above_hull_meV_per_atom": 29, "magnetic_order_without_4f_moments": "none"}, "notes_on_the_results": {"notes": ["Within 1.5 eV of the Fermi level the density of states, per eV and atom and averaged over about 0.1 eV, is highest (0.58) at +1.35 eV. Within 1.5 eV of the Fermi level it is lowest (0.19) at −0.85 eV."]}, "run_times": {"this_property": ["Our DFT code, r²SCAN single point with density of states (18 atoms, 144 k-points, 847-point k-mesh for the density of states): 85 s on 16 vCPUs (AMD EPYC)."]}}